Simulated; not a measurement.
{"material": "amorphous Hf₀.₆Y₀.₄O₁.₈ on GaN", "family": "amorphous insulators on GaN and silicon carbide", "design": {"channel": "GaN", "host": "Hf", "guest": "Y", "share": 0.4, "nitrogen": 0}, "what": "one cell of amorphous Hf₀.₆Y₀.₄O₁.₈", "formula": "Hf21Y14O63", "method": "Quenched from the melt with the learned potential PET-MAD, which also gave the vibrations, and relaxed with its cell in r²SCAN (our DFT code). The gap with vibrations is from one snapshot, so its difference from the gap at rest is noisy. A gap is at Γ. It passes over one filled level for every 20 anions, and up to as many empty ones that are spread over fewer than ten atoms. The optical permittivity is from r²SCAN in VASP.", "check_against_measurements": {"summary": "Barriers for holes were compared with 18 photoemission values from three groups, mostly of simple oxides on GaN. A change of insulator within one group's values was 0.63 eV off, against 1.03 eV for predicting no change, but among the metal oxides alone it was hardly better than predicting no change. Barriers for electrons failed the same check (1.6 eV off, no better than no change), and oxynitrides, the interface's own dipole and the other properties are unchecked.", "properties": {"barrier for holes": {"bar": "missed, with an error in a change of 0.63 eV, where 0.5 was allowed and predicting no change gives 1.03", "least_change_taken_as_resolved": "0.65 eV"}}, "failed": {"barrier for electrons": "an error in a change of 1.63 eV, against a bar of 0.50 and 1.60 for predicting no change"}}, "known_limit": "Against 12 measured cases on GaN and SiC, ten of this method's conduction edges were within about 0.8 eV, as often high as low. MgO's was about 3 eV too low, and that of an oxide of Al and Ti 1.5 eV too high. So a change in the barrier for electrons between insulators was no better than predicting none.", "caveats": ["By our own rule, a cell is partly crystallised if its cations' strongest Bragg peak is over half a perfect crystal's. Glassy ones have 0.15 to 0.4 of it, and some lie between.", "The hybrid's gaps of these glasses can miss those of real films by about 2 eV either way. Silica's is 9.9 eV against a measured 8.9 (Afanas'ev and Stesmans, 2000), and MgO's barriers on GaN are 2.3 eV for holes and 0.1 for electrons, against a measured 1.2 and 2.8 (Supardan and colleagues, 2019)."], "quench_ps": 14.1, "partly_crystallised": false, "density_g_cm3": 7.219, "optical_permittivity_zz": 3.82, "gap_ev": {"r2scan": 4.683, "hse06": 5.72, "dielectric_dependent_pbe0": 6.575, "dielectric_dependent_pbe0_with_vibrations": 6.146}, "cations": {"Hf": {"anions_around": 6.19, "median_bond_angstrom": 2.092}, "Y": {"anions_around": 7.143, "median_bond_angstrom": 2.338}}, "largest_force_left_ev_angstrom": 0.044, "structure_from_learned_potential": {"lattice_angstrom": [[11.172, 0.0, 0.0], [0.0, 11.172, 0.0], [0.0, 0.0, 11.172]], "sites_fractional": [["O", 0.1563, 0.0667, 0.6322], ["O", 0.2327, 0.4172, 0.1613], ["O", 0.4707, 0.7217, 0.1747], ["O", 0.1839, 0.5918, 0.366], ["Hf", 0.0224, 0.9568, 0.5115], ["Y", 0.7071, 0.6444, 0.9121], ["O", 0.0704, 0.5251, 0.9989], ["Hf", 0.2522, 0.2958, 0.029], ["Hf", 0.7929, 0.4457, 0.2822], ["O", 0.2902, 0.1191, 0.9854], ["O", 0.2234, 0.8626, 0.9608], ["Hf", 0.0118, 0.2259, 0.2725], ["O", 0.9753, 0.8192, 0.372], ["O", 0.4815, 0.9068, 0.9778], ["O", 0.3078, 0.3495, 0.48], ["Hf", 0.7485, 0.1445, 0.1923], ["O", 0.3088, 0.4421, 0.9176], ["O", 0.9493, 0.4994, 0.758], ["Hf", 0.8489, 0.7023, 0.4754], ["Y", 0.9395, 0.3659, 0.9916], ["O", 0.6953, 0.2939, 0.5993], ["O", 0.0694, 0.0336, 0.8895], ["Y", 0.8664, 0.7988, 0.1924], ["O", 0.6685, 0.5597, 0.2392], ["Y", 0.4671, 0.4448, 0.7992], ["Hf", 0.6205, 0.3749, 0.0193], ["Y", 0.0566, 0.4611, 0.5281], ["O", 0.4718, 0.5042, 0.616], ["Hf", 0.342, 0.5265, 0.4867], ["O", 0.6898, 0.06, 0.5791], ["O", 0.1396, 0.178, 0.1509], ["O", 0.9014, 0.5516, 0.3773], ["O", 0.1266, 0.6919, 0.8204], ["Hf", 0.8155, 0.1871, 0.5107], ["Hf", 0.5097, 0.8714, 0.7834], ["Y", 0.476, 0.1388, 0.9464], ["Y", 0.1701, 0.903, 0.7735], ["O", 0.5476, 0.0478, 0.792], ["Hf", 0.6666, 0.9331, 0.4408], ["O", 0.6843, 0.6153, 0.4786], ["O", 0.5893, 0.2947, 0.861], ["Y", 0.1477, 0.7848, 0.2937], ["Y", 0.549, 0.1773, 0.6527], ["Hf", 0.6627, 0.9178, 0.0285], ["Hf", 0.0948, 0.5065, 0.2307], ["O", 0.7941, 0.9716, 0.139], ["O", 0.5142, 0.8788, 0.3699], ["O", 0.9918, 0.0982, 0.3978], ["O", 0.9121, 0.3289, 0.5859], ["O", 0.7176, 0.082, 0.3577], ["O", 0.5915, 0.8503, 0.6167], ["O", 0.8633, 0.264, 0.8327], ["O", 0.2469, 0.6772, 0.1081], ["O", 0.3516, 0.8771, 0.7074], ["O", 0.7288, 0.7886, 0.3391], ["Y", 0.7946, 0.9326, 0.6997], ["Hf", 0.9591, 0.6849, 0.7416], ["O", 0.6208, 0.1016, 0.0687], ["O", 0.5405, 0.5284, 0.9877], ["Y", 0.1568, 0.4767, 0.805], ["O", 0.4391, 0.5356, 0.3234], ["O", 0.9903, 0.6451, 0.5678], ["O", 0.2654, 0.9285, 0.1912], ["O", 0.4062, 0.0956, 0.542], ["O", 0.6708, 0.5148, 0.7417], ["O", 0.139, 0.3186, 0.6684], ["O", 0.6918, 0.3189, 0.1732], ["O", 0.998, 0.8637, 0.6834], ["O", 0.0812, 0.3659, 0.3547], ["O", 0.9109, 0.7157, 0.9209], ["O", 0.9145, 0.0814, 0.6252], ["O", 0.9057, 0.1914, 0.1256], ["O", 0.9386, 0.4161, 0.181], ["O", 0.0163, 0.6633, 0.1808], ["O", 0.8332, 0.8875, 0.5161], ["O", 0.6985, 0.8749, 0.8632], ["Hf", 0.5585, 0.679, 0.3305], ["Hf", 0.3548, 0.8258, 0.0863], ["O", 0.4485, 0.6935, 0.4947], ["O", 0.7711, 0.4607, 0.9639], ["O", 0.4417, 0.3103, 0.0597], ["O", 0.8358, 0.2766, 0.3493], ["Hf", 0.2754, 0.2195, 0.5937], ["O", 0.7057, 0.7563, 0.0769], ["Hf", 0.801, 0.3868, 0.7226], ["Hf", 0.0812, 0.7049, 0.004], ["Y", 0.3749, 0.9003, 0.5106], ["Hf", 0.5894, 0.6448, 0.6264], ["O", 0.1852, 0.8867, 0.4619], ["O", 0.1101, 0.2991, 0.9144], ["O", 0.0418, 0.8746, 0.1125], ["O", 0.3854, 0.2669, 0.7254], ["Hf", 0.1428, 0.016, 0.0519], ["O", 0.2183, 0.5406, 0.6194], ["O", 0.7871, 0.7177, 0.6779], ["Y", 0.0309, 0.1815, 0.7576], ["Y", 0.3944, 0.5318, 0.1327], ["O", 0.5327, 0.6929, 0.801]]}, "structure_after_r2scan": {"lattice_angstrom": [[11.492, -0.132, -0.138], [-0.132, 10.799, 0.207], [-0.138, 0.207, 11.131]], "sites_fractional": [["O", 0.1513, 0.0746, 0.6332], ["O", 0.2648, 0.4063, 0.1659], ["O", 0.5064, 0.7673, 0.1621], ["O", 0.1815, 0.593, 0.3742], ["Hf", 0.0154, 0.9601, 0.5135], ["Y", 0.7186, 0.6422, 0.9101], ["O", 0.097, 0.5257, 0.0104], ["Hf", 0.2565, 0.296, 0.0252], ["Hf", 0.7815, 0.4516, 0.2293], ["O", 0.2889, 0.1152, 0.9896], ["O", 0.2145, 0.858, 0.9665], ["Hf", 0.9987, 0.2387, 0.2629], ["O", 0.973, 0.8238, 0.3783], ["O", 0.4599, 0.904, 0.9616], ["O", 0.297, 0.3588, 0.4906], ["Hf", 0.7391, 0.1261, 0.1767], ["O", 0.312, 0.4477, 0.9152], ["O", 0.9516, 0.4963, 0.7947], ["Hf", 0.8441, 0.7, 0.456], ["Y", 0.9477, 0.3759, 0.9834], ["O", 0.7099, 0.3062, 0.5837], ["O", 0.0695, 0.0316, 0.8819], ["Y", 0.8733, 0.7843, 0.1866], ["O", 0.627, 0.5398, 0.2454], ["Y", 0.4662, 0.4469, 0.806], ["Hf", 0.62, 0.3544, 0.0142], ["Y", 0.0822, 0.4529, 0.5198], ["O", 0.4811, 0.488, 0.6142], ["Hf", 0.345, 0.5392, 0.4945], ["O", 0.688, 0.0707, 0.5713], ["O", 0.1228, 0.1827, 0.1421], ["O", 0.8584, 0.5976, 0.3124], ["O", 0.1224, 0.6953, 0.8194], ["Hf", 0.8214, 0.194, 0.4986], ["Hf", 0.5052, 0.8623, 0.786], ["Y", 0.4687, 0.1255, 0.9273], ["Y", 0.1727, 0.9018, 0.7698], ["O", 0.5597, 0.042, 0.7761], ["Hf", 0.6681, 0.9362, 0.4429], ["O", 0.6802, 0.6273, 0.4814], ["O", 0.5926, 0.2859, 0.8527], ["Y", 0.1449, 0.791, 0.3037], ["Y", 0.557, 0.1944, 0.6469], ["Hf", 0.6334, 0.8774, 0.0578], ["Hf", 0.1263, 0.5031, 0.2168], ["O", 0.7789, 0.9527, 0.1328], ["O", 0.5133, 0.8876, 0.3778], ["O", 0.9758, 0.1096, 0.4001], ["O", 0.932, 0.3244, 0.5866], ["O", 0.7303, 0.0852, 0.3518], ["O", 0.5986, 0.8477, 0.6253], ["O", 0.8576, 0.2696, 0.8278], ["O", 0.272, 0.6663, 0.1218], ["O", 0.3501, 0.8826, 0.706], ["O", 0.7217, 0.8011, 0.329], ["Y", 0.7712, 0.9356, 0.7096], ["Hf", 0.9537, 0.6847, 0.7438], ["O", 0.6056, 0.0791, 0.0628], ["O", 0.5539, 0.5184, 0.9813], ["Y", 0.1614, 0.4879, 0.8073], ["O", 0.4181, 0.5697, 0.3241], ["O", 0.9459, 0.6019, 0.5737], ["O", 0.2615, 0.9274, 0.1968], ["O", 0.406, 0.1083, 0.5425], ["O", 0.6832, 0.5066, 0.7475], ["O", 0.1491, 0.3272, 0.6747], ["O", 0.6673, 0.2984, 0.1804], ["O", 0.0076, 0.8525, 0.6713], ["O", 0.0957, 0.3626, 0.3483], ["O", 0.9225, 0.7135, 0.929], ["O", 0.9083, 0.0756, 0.6272], ["O", 0.8853, 0.1999, 0.1164], ["O", 0.9663, 0.4165, 0.1758], ["O", 0.0406, 0.6647, 0.1819], ["O", 0.8226, 0.8769, 0.5263], ["O", 0.6733, 0.8547, 0.8852], ["Hf", 0.5604, 0.6859, 0.3367], ["Hf", 0.3487, 0.8291, 0.0913], ["O", 0.454, 0.6988, 0.5099], ["O", 0.7754, 0.4606, 0.0334], ["O", 0.4468, 0.3019, 0.044], ["O", 0.8413, 0.3087, 0.344], ["Hf", 0.2779, 0.2179, 0.6064], ["O", 0.7226, 0.7225, 0.0834], ["Hf", 0.8162, 0.3944, 0.7046], ["Hf", 0.0846, 0.7121, 0.0052], ["Y", 0.3728, 0.9113, 0.5089], ["Hf", 0.5931, 0.6416, 0.6328], ["O", 0.1812, 0.8987, 0.4673], ["O", 0.1119, 0.3013, 0.9125], ["O", 0.0368, 0.882, 0.1144], ["O", 0.3878, 0.2499, 0.7434], ["Hf", 0.1375, 0.0215, 0.0486], ["O", 0.2252, 0.5598, 0.6216], ["O", 0.7831, 0.723, 0.7218], ["Y", 0.0259, 0.1877, 0.7512], ["Y", 0.4238, 0.5207, 0.1367], ["O", 0.5195, 0.6738, 0.7951]]}, "run_times": ["r²SCAN and HSE06 on the channel's crystal in our DFT code (4 atoms): 11 s on 16 vCPUs (Intel Xeon).", "melt, quench and vibrations of the glass with PET-MAD, 6 runs (98 atoms): 840 to 2,574 s each on 4 vCPUs (AMD EPYC, Intel Xeon).", "r²SCAN relaxation of the glass in our DFT code, 6 runs (98 atoms): 110 to 1,325 s each on 16 vCPUs (AMD EPYC, Intel Xeon).", "levels of the glass in our DFT code, once with HSE06 and twice with dielectric-dependent PBE0, 6 runs (98 atoms): 412 to 1,794 s each on 16 vCPUs (AMD EPYC, Intel Xeon).", "melt and quench of the insulator on the channel with PET-MAD, 10 runs (275 atoms): 1,444 to 4,737 s each on 16 vCPUs (AMD EPYC).", "r²SCAN relaxation of the stack in our DFT code, 10 runs (365 atoms): 438 to 1,143 s each on 16 vCPUs (AMD EPYC, Intel Xeon)."]}